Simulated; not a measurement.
{"formula": "LiCl5", "space_group": "Cm", "property": "spin–orbit splittings at the band edges", "method": {"name": "r²SCAN with spin–orbit coupling", "program": "dft", "known_error": "In our tests on 11 semiconductors with no atom heavier than tellurium, r²SCAN's split-off energies were typically 5% under the measured ones (in Carrier and Wei, arXiv:cond-mat/0403409), while its gaps are usually too narrow, and its spin splittings have had only one test against measurement (Sakano et al., arXiv:1205.3005)."}, "notes": ["The bands, and so the gap, were made self-consistent with spin–orbit coupling, with no atom moved.", "Coordinates of k are in the reciprocal axes of the conventional cell.", "The remaining notes are on the crystal's structure and ground state.", "The gap of a halide in r²SCAN+rVV10 is typically 25 to 35% too narrow, by our tests."], "caution": "The crystal's structure or ground state is in some doubt; see the notes after the results.", "values": {"r²SCAN_gap_without_the_coupling_eV": 2.27, "r²SCAN_gap_with_the_coupling_eV": 2.27, "valence_top_at": "near k = (0.94, 0, −0.5)", "conduction_bottom_at": "Γ", "valence_spin_splitting_meV": 0, "valence_spin_splitting_coefficient_α_eV_Å": "under 0.05", "conduction_spin_splitting_meV": 0, "conduction_spin_splitting_coefficient_α_eV_Å": "under 0.05"}, "structure": {"cell": {"a": 6.715, "b": 3.842, "c": 11.444, "beta": 98.04}, "sites": [["Li", "2a", 0, 0, 0], ["Cl", "2a", 0.2439, 0, 0.55], ["Cl", "2a", 0.4141, 0, 0.709], ["Cl", "2a", 0.44, 0, 0.3407], ["Cl", "2a", 0.5356, 0, 0.1779], ["Cl", "2a", 0.6567, 0, 0.9454]], "relaxed_in": "r²SCAN+rVV10", "starting_structure": "a calculated one from the Alexandria database"}, "ground_state": {"method": "r²SCAN+rVV10", "program": "dft", "energy_above_hull_meV_per_atom": 41, "magnetic_order": "none"}, "notes_on_the_results": {"notes": ["Without the coupling, neither edge is a threefold level that lies clear of the other bands, so no split-off energy is given.", "Spins at the valence edge: the band's two branches lie within 1 meV of each other. Near the zone-boundary point k = (1, 0, −0.5) they have no splitting that is linear in k, or one with a coefficient under 0.05 eV Å. The fit gives about 0.019, which is too small to be resolved here.", "Spins at the conduction edge: the band's two branches lie within 1 meV of each other. Near Γ they have no splitting that is linear in k, or one with a coefficient under 0.05 eV Å. The fit gives about 0.008, which is too small to be resolved here.", "The remaining notes are on the crystal's structure and ground state.", "The crystal's relaxation moved far from the starting structure."]}, "run_times": {"this_property": ["r²SCAN single point, 2 runs (6 atoms): 8 s (72 k-points) and 15 s (288 k-points) on 4 vCPUs (AMD EPYC).", "r²SCAN single point with band energies, 3 runs (6 atoms, 72 k-points): from 8 s (bands at 11 k-points) to 19 s (bands at 137 k-points) on 4 vCPUs (AMD EPYC), summing to 37 s.", "r²SCAN+SOC single point with band energies (6 atoms, 72 k-points, with a search for the band edges over many further k-points): 14 s on 16 vCPUs (AMD EPYC).", "Together these used 7.7 vCPU-minutes."]}}